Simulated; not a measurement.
{"formula": "La4Rh2In5", "space_group": "P2/m", "property": "relaxed structure and formation energy", "method": {"name": "r²SCAN", "program": "dft", "known_error": "On alloys and other crystals with few anions or none in our tests, it missed measured formation enthalpies by 0.05 eV per atom and volumes by 1.5% on average. Its competing phases and elements may have used any of our builds. Put on one zero, their energies agreed within 0.13 meV per atom in nine of ten, but about one magnetic run in fifty ended in another state."}, "notes": ["A learned potential took the relaxation's first steps, and DFT finished it. No distortion of lower symmetry was looked for, except any that an order of spins or orbitals brings, so the crystal may be unstable against one.", "The hull is built from a list of measured and predicted phases of these elements, in the same method. Most of those were relaxed by a learned potential and then loosely by DFT, which in a few left the potential's cell as it was.", "In our tests the cohesive energies of 22 transition metals missed by 0.4 eV per atom on average, and a compound carries its elements' errors in proportion.", "The states at the Fermi level are averaged over about 0.1 eV.", "A label such as La1 counts that element's sites, in the structure's order.", "The formation energy is relative to double hcp La, fcc Rh and tetragonal In.", "Our list of phases has no other structure of this formula, so none was compared."], "values": {"formation_energy_eV_per_atom": -0.685, "energy_above_hull_meV_per_atom": 79, "cohesive_energy_eV_per_atom": 4.19, "band_gap_eV": 0.0, "states_at_fermi_level_per_eV_per_atom": 0.59, "unenhanced_sommerfeld_coefficient_mJ_per_K2_per_mol_of_atoms": 1.4, "density_g_per_cm3": 7.42, "volume_Å3_per_atom": 27.18, "magnetic_order": "none", "dimensions_of_bonding": 3, "is_polar": false, "nearest_neighbours_Å": {"La–Rh": 2.84, "Rh–In": 2.95, "In–In": 3.01}, "neighbours": {"La1": "4 Rh (2 at 3.02 and 2 at 3.16 Å), 6 In (2 at 3.43, 2 at 3.44 and 2 at 3.51 Å) and 3 La (1 at 3.74 and 2 at 3.86 Å)", "La2": "2 Rh at 2.84 Å (86° apart), 8 In at 3.41 to 3.56 Å and 2 La at 3.86 Å", "Rh": "6 La (2 at 2.84, 2 at 3.02 and 2 at 3.16 Å), 2 In at 2.95 and 2.97 Å and 1 Rh at 3.05 Å", "In1": "4 In (2 at 3.01 and 2 at 3.13 Å) and 4 La at 3.49 Å", "In2": "1 Rh at 2.95 Å, 3 In (1 at 3.13, 1 at 3.18 and 1 at 3.66 Å) and 6 La (2 at 3.44, 2 at 3.47 and 2 at 3.51 Å)", "In3": "1 Rh at 2.97 Å, 2 In at 3.01 and 3.18 Å and 6 La (2 at 3.41, 2 at 3.43 and 2 at 3.56 Å)"}, "lowest_mixture_of_other_formulas": [{"formula": "La3Rh2In3", "space_group": "C2/m", "share_of_atoms": 0.475, "formation_energy_eV_per_atom": -0.792, "structure_is_from": "OQMD"}, {"formula": "La3RhIn5", "space_group": "P-62m", "share_of_atoms": 0.441, "formation_energy_eV_per_atom": -0.735, "structure_is_from": "Alexandria"}, {"formula": "La11Rh4In9", "space_group": "Cmmm", "share_of_atoms": 0.084, "formation_energy_eV_per_atom": -0.757, "structure_is_from": "Alexandria"}], "energy_above_that_mixture_meV_per_atom": 79}, "structure": {"cell": {"a": 7.917, "b": 3.862, "c": 9.802, "beta": 93.98}, "sites": [["La", "2m", 0.2783, 0, 0.5544], ["La", "2m", 0.3295, 0, 0.1498], ["Rh", "2n", 0.4192, 0.5, 0.3542], ["In", "1b", 0, 0.5, 0], ["In", "2n", 0.0463, 0.5, 0.3195], ["In", "2n", 0.3143, 0.5, 0.8443]], "relaxed_in": "r²SCAN", "before_relaxation": {"source": "a calculated one from the Alexandria database", "space_group": "P2/m", "cell": {"a": 7.936, "b": 3.845, "c": 9.89, "beta": 93.9}, "sites": [["La", "2m", 0.2795, 0, 0.5554], ["La", "2m", 0.3274, 0, 0.1495], ["Rh", "2n", 0.4205, 0.5, 0.3552], ["In", "1b", 0, 0.5, 0], ["In", "2n", 0.0462, 0.5, 0.3219], ["In", "2n", 0.3163, 0.5, 0.8458]]}}, "notes_on_the_results": {"notes": ["No lower state came from starting with parallel spins."]}, "run_times": {"relaxation_and_ground_state": ["The learned potential PET-MAD, first guess at the structure, which DFT may not use (11 atoms): 12 s on 4 vCPUs (AMD EPYC).", "r²SCAN single point, 2 runs (11 atoms): 18 s (120 k-points, light settings) and 19 s (36 k-points, spin-polarised) on 4 vCPUs (AMD EPYC).", "r²SCAN single point, 3 runs (11 atoms): from 13 s (120 k-points, spin-polarised, light settings) to 14 s (300 k-points) on 16 vCPUs (AMD EPYC), summing to 40 s.", "r²SCAN relaxation (11 atoms, 120 k-points, 5 steps): 14 s on 16 vCPUs (AMD EPYC).", "r²SCAN single point with band energies (11 atoms, 150 k-points, bands at 226 k-points): 20 s on 16 vCPUs (AMD EPYC).", "Together these used 23 vCPU-minutes."]}}